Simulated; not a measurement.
{"formula": "Y2RhP", "space_group": "Amm2", "property": "Bader charges", "method": {"name": "r²SCAN, with Bader's analysis of the density", "program": "our DFT code", "known_error": "In our tests on over 100 crystals, our DFT code's and VASP's mean charges of an element differed by 0.01 e in the median, and by about 0.3 e at most, in perchlorates, where our DFT code's match a calculation with all the electrons."}, "notes": ["A Bader charge is not an oxidation state: in a salt it's usually smaller, and in an alloy it also counts how the atoms share the space.", "Our own script averages the atoms' charges, and gives any maximum of the density on a bond between two like atoms of a non-metal or metalloid to those atoms.", "Electrons between the atoms, as in an electride, count as an atom's unless the density has a maximum there."], "caution": "The crystal's structure or ground state is in some doubt; see the notes after the results.", "structure": {"cell": {"a": 4.175, "b": 3.812, "c": 10.547}, "sites": [["Y", "2a", 0, 0, 0], ["Y", "2b", 0.5, 0, 0.2764], ["Rh", "2a", 0, 0, 0.7212], ["P", "2b", 0.5, 0, 0.5586]], "relaxed_in": "r²SCAN", "starting_structure": "a calculated one from the Alexandria database"}, "values": {"mean_charges_e": {"Y": 1.68, "Rh": -1.65, "P": -1.7}, "mean_basin_volumes_Å3": {"Y": 15.4, "Rh": 27.2, "P": 25.8}}, "ground_state": {"method": "r²SCAN", "program": "our DFT code", "energy_above_hull_meV_per_atom": 95, "magnetic_order": "none"}, "notes_on_the_results": {"notes": ["The remaining notes are on the crystal's structure and ground state.", "The ground state's bands, in r²SCAN, touch or overlap only slightly, and that functional can close a real gap."]}, "run_times": {"this_property": ["Our DFT code, r²SCAN single point with Bader charges (4 atoms, 2,560 k-points): 49 s on 4 vCPUs (Intel Xeon)."]}}